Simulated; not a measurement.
{"formula": "Zr4Co2Ga5", "space_group": "P2/m", "property": "plasma frequency and Fermi velocity", "method": {"name": "r²SCAN", "program": "The DFT code and BoltzTraP2 26.3.1", "known_error": "In our tests on 28 metals, its plasma frequencies missed the measured ones by 13% in the median and were mostly too high, most of all in the magnets Fe and FeSn, at 1.7 and 2.6 times the measured."}, "notes": ["BoltzTraP2 interpolated the bands from 1138 irreducible k-points. The sums over the Fermi surface are at 300 K, without spin–orbit coupling. The plasma frequency is Drude's, unscreened. All electrons are taken to have one mean free path λ, which isn't calculated. Correlations that make electrons heavier are left out.", "These are the figures of the magnetic order that is given, and can change much with that order.", "The remaining notes are on the crystal's structure and ground state.", "r²SCAN puts the magnetic metals Cr, Fe and Co too low in energy beside many of their compounds, so one that has been made can seem unstable, most of all where that element is among its competing phases.", "r²SCAN can give a metal moments that are too large, or that the real one lacks, and can choose the wrong order."], "structure": {"cell": {"a": 6.824, "b": 3.202, "c": 8.715, "beta": 94.5}, "sites": [["Zr", "2m", 0.2635, 0, 0.555], ["Zr", "2m", 0.3317, 0, 0.1319], ["Co", "2n", 0.4304, 0.5, 0.3595], ["Ga", "1b", 0, 0.5, 0], ["Ga", "2n", 0.0542, 0.5, 0.3074], ["Ga", "2n", 0.3159, 0.5, 0.8421]], "relaxed_in": "r²SCAN", "starting_structure": "a calculated one from the Alexandria database"}, "values": {"plasma_frequency_eV": 2.6, "rms_fermi_velocity_1e5_m_per_s": 3.2, "resistivity_times_mean_free_path_1e-16_ohm_m2": 24.9, "lowest_plasma_frequency_eV": 1.8, "highest_plasma_frequency_eV": 3.55, "resistivity_times_mean_free_path_along_best_axis_1e-16_ohm_m2": 14.1, "resistivity_times_mean_free_path_along_worst_axis_1e-16_ohm_m2": 46.1}, "ground_state": {"method": "r²SCAN", "program": "dft", "energy_above_hull_meV_per_atom": 109, "magnetic_order": "antiferromagnetic"}, "notes_on_the_results": {"notes": ["The plasma frequency is 3.55 eV along b, 2.12 at 14° from [10−1] and 1.80 along [101], with a root mean square of 2.60. On their own k-mesh, these sums have 0.44 states per eV and atom at the Fermi level.", "The resistivity times λ is 14.1 × 10⁻¹⁶ Ω m² along b, 36.0 at 15° from [10−1] and 46.1 along [101], with a harmonic mean of 24.9."]}, "run_times": {"this_property": ["r²SCAN single point with band energies, 9 runs (22 atoms, 240 k-points, spin-polarised): from 63 s (bands at 65 k-points) to 5.8 min (bands at 320 k-points) on 16 vCPUs, summing to 20 min.", "BoltzTraP2, band interpolation and Boltzmann transport, 4 runs (22 atoms, 24 bands): from 3 s (158 irreducible k-points) to 10 s (1,138 irreducible k-points) on 4 vCPUs (AMD EPYC), summing to 23 s.", "Together these used 5.3 vCPU-hours."]}}